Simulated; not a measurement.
{"formula": "ScGa4", "space_group": "Imma", "property": "Bader charges", "method": {"name": "r²SCAN, with Bader's analysis of the density", "program": "our DFT code", "known_error": "In our tests on over 100 crystals, our DFT code's and VASP's mean charges of an element differed by 0.01 e in the median, and by about 0.3 e at most, in perchlorates, where our DFT code's match a calculation with all the electrons."}, "notes": ["Sites are numbered by element in the order of the structure's list, and are given only where an element's atoms differ by 0.05 e or more.", "A Bader charge is not an oxidation state: in a salt it's usually smaller, and in an alloy it also counts how the atoms share the space.", "Our own script averages the atoms' charges, and gives any maximum of the density on a bond between two like atoms of a non-metal or metalloid to those atoms.", "Electrons between the atoms, as in an electride, count as an atom's unless the density has a maximum there."], "structure": {"cell": {"a": 4.29, "b": 5.952, "c": 13.428}, "sites": [["Sc", "4e", 0, 0.25, 0.3932], ["Ga", "4a", 0, 0, 0], ["Ga", "4e", 0, 0.25, 0.6059], ["Ga", "8h", 0, 0.0224, 0.8019]], "relaxed_in": "r²SCAN", "starting_structure": "a calculated one from the Alexandria database"}, "values": {"mean_charges_e": {"Sc": 1.45, "Ga": -0.36}, "charges_of_unlike_sites_e": {"Ga1": -0.41, "Ga2": -0.26, "Ga3": -0.39}, "mean_basin_volumes_Å3": {"Sc": 11.8, "Ga": 18.5}}, "ground_state": {"method": "r²SCAN", "program": "our DFT code", "energy_above_hull_meV_per_atom": 69, "magnetic_order": "none"}, "run_times": {"this_property": ["Our DFT code, r²SCAN single point with Bader charges (10 atoms, 540 k-points): 31 s on 4 vCPUs (AMD EPYC)."]}}